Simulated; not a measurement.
{"formula": "Rb2Na3InBr6", "space_group": "C2/m", "property": "relaxed structure and formation energy", "method": {"name": "r²SCAN+rVV10", "program": "dft"}, "notes": ["A learned potential took the relaxation's first steps, and DFT finished it. No distortion of lower symmetry was looked for, except any that an order of spins or orbitals brings, so the crystal may be unstable against one.", "The hull is built from a list of measured and predicted phases of these elements, in the same method. Most of those were relaxed by a learned potential and then loosely by DFT, which in a few left the potential's cell as it was.", "A label such as Na1 counts that element's sites, in the structure's order.", "The formation energy is relative to bcc Rb, bcc Na, fcc In and solid Br₂.", "Our list of phases has no other structure of this formula, so none was compared.", "The gap of a halide in r²SCAN+rVV10 is typically 25 to 35% too narrow, by our tests."], "values": {"formation_energy_eV_per_atom": -1.65, "energy_above_hull_meV_per_atom": 39, "cohesive_energy_eV_per_atom": 3.03, "band_gap_eV": 3.16, "gap_is_direct": false, "least_direct_gap_eV": 3.38, "density_g_per_cm3": 3.66, "volume_Å3_per_atom": 31.53, "magnetic_order": "none", "dimensions_of_bonding": 3, "is_polar": false, "nearest_neighbours_Å": {"Na–Br": 2.97, "In–Br": 3.3, "Rb–Br": 3.33}, "neighbours": {"Rb": "6 Br at 3.33 to 3.37 Å [RbBr₆ octahedron, angles 82 to 98°]", "Na1": "6 Br (2 at 3.00 and 4 at 3.03 Å) [NaBr₆ octahedron, angles 86 to 94°]", "Na2": "6 Br at 2.97 to 3.04 Å [NaBr₆ octahedron, angles 85 to 95°]", "In": "6 Br (2 at 3.30 and 4 at 3.31 Å) [InBr₆ octahedron, angles 81 to 99°]", "Br1": "3 Na at 3.00 Å and 3 Rb (2 at 3.36 and 1 at 3.37 Å)", "Br2": "3 Na (2 at 2.98 and 1 at 3.04 Å), 1 In at 3.30 Å and 2 Rb at 3.34 Å", "Br3": "3 Na (1 at 2.97 and 2 at 3.03 Å), 2 In at 3.31 Å and 1 Rb at 3.33 Å"}, "lowest_mixture_of_other_formulas": [{"formula": "NaBr", "space_group": "Fm-3m", "share_of_atoms": 0.5, "formation_energy_eV_per_atom": -1.8, "structure_is_from": "the Materials Project"}, {"formula": "Rb3InBr6", "space_group": "Pnma", "share_of_atoms": 0.278, "formation_energy_eV_per_atom": -1.648, "structure_is_by_analogy": true}, {"formula": "RbBr", "space_group": "Pm-3m", "share_of_atoms": 0.167, "formation_energy_eV_per_atom": -1.985, "structure_is_from": "the Materials Project"}, {"formula": "In", "share_of_atoms": 0.056}], "energy_above_that_mixture_meV_per_atom": 39}, "structure": {"cell": {"a": 19.712, "b": 4.398, "c": 9.088, "beta": 106.18}, "sites": [["Rb", "4i", 0.3355, 0, 0.1735], ["Na", "2a", 0, 0, 0], ["Na", "4i", 0.3331, 0, 0.6687], ["In", "2c", 0, 0, 0.5], ["Br", "4i", 0.1583, 0, 0.1019], ["Br", "4i", 0.1729, 0, 0.5558], ["Br", "4i", 0.4899, 0, 0.7651]], "relaxed_in": "r²SCAN+rVV10", "before_relaxation": {"source": "a calculated one from the Alexandria database", "space_group": "C2/m", "cell": {"a": 20.075, "b": 4.531, "c": 9.24, "beta": 104.9}, "sites": [["Rb", "4i", 0.3346, 0, 0.172], ["Na", "2a", 0, 0, 0], ["Na", "4i", 0.3343, 0, 0.6676], ["In", "2c", 0, 0, 0.5], ["Br", "4i", 0.1581, 0, 0.1018], ["Br", "4i", 0.1722, 0, 0.5575], ["Br", "4i", 0.4913, 0, 0.7635]]}}, "notes_on_the_results": {"notes": ["Through its 6 Br, Na1 shares edges with 6 Na and 2 In, and corners with 4 In. Through its 6 Br, Na2 shares edges with 6 Na and 2 In, and a corner with 1 In. Through its 6 Br, In shares edges with 6 Na and 2 In, and corners with 6 Na. That count leaves out Rb.", "The RbBr in the mixture lies 3 meV per atom below its usual form, which is in space group Fm-3m (COD 9009737).", "No moments survive from a start with parallel spins.", "The band gap is indirect, from a point near k = (1, 0.15, −0.5) to the zone-boundary point k = (0.5, 0.5, 0). The least direct gap lies at the zone-boundary point k = (1, 0, −0.5). Here k is in the reciprocal axes of the conventional cell."], "on_the_method": {"known_error": "On compounds with a large volume per atom in our tests, it missed measured formation enthalpies by 0.06 eV per atom and volumes by 1.7% on average. Its competing phases and elements may have used any of our builds. Put on one zero, their energies agreed within 0.13 meV per atom in nine of ten, but about one magnetic run in fifty ended in another state."}}, "run_times": {"relaxation_and_ground_state": ["The learned potential PET-MAD, first guess at the structure, which DFT may not use (12 atoms): 17 s on 4 vCPUs (AMD EPYC).", "r²SCAN+rVV10 single point (12 atoms, 24 k-points, spin-polarised): 19 s on 4 vCPUs (Intel Xeon).", "r²SCAN+rVV10 relaxation, 2 runs (12 atoms): 6 s (24 k-points, 6 steps) and 12 s (108 k-points, 2 steps) on 16 vCPUs (Intel Xeon).", "r²SCAN+rVV10 single point with band energies, 3 runs (12 atoms, 24 k-points): from 7 s (bands at 36 k-points) to 8 s (bands at 30 k-points) on 16 vCPUs (Intel Xeon), summing to 23 s.", "Together these used 13 vCPU-minutes."]}}